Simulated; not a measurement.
{"formula": "Rb3UTe4", "space_group": "P2/c", "property": "electric field gradients and quadrupole couplings", "method": {"name": "r²SCAN+rVV10", "program": "dft", "known_error": "In our tests on 74 crystals, none a known magnet or with a U, 83 quadrupole couplings lay typically 10% from the measured ones, but small ones can be far off, and in four salts with nearly degenerate d orbitals Fe's Mössbauer splittings were mostly 1.6 to 3 times too large."}, "notes": ["The gradients are for atoms at rest. Vzz is the tensor's principal value of largest size. A coupling is the size of eQVzz/h, for the isotope's tabulated quadrupole moment Q (Stone, IAEA, INDC(NDS)-0833, 2021). A site's number counts its element's sites in the structure's order.", "Spin–orbit coupling is left out, which can move the gradients at and beside U and Te. In our tests it moved some heavy elements' by next to nothing, and Bi's in Bi₂Se₃ by over half.", "The gradients are those of the magnetic state, whose order, uneven filling of the orbitals or slight distortion can give a site a gradient or an asymmetry that the structure's symmetry forbids. Where it makes a site's atoms differ, the largest is given. An NQR line leaves out the hyperfine field of that order, which would split it.", "The remaining notes are on the crystal's structure and ground state.", "A partly filled 5f shell has several states in r²SCAN, and a calculation can end in one that is up to 0.1 eV per atom above the lowest, with another gap and another ranking of the magnetic orders.", "The ground state's moments on uranium are the spins alone, without the orbital moments that spin–orbit coupling brings. The real moments on uranium, and their order, may be quite different, or they may vanish.", "With moments on an open 5f shell, the gap in r²SCAN+rVV10 was typically one to two thirds of HSE06's in our tests, both without spin–orbit coupling, which may narrow them.", "r²SCAN+rVV10 can choose the wrong magnetic order, or give one to a crystal that really has none."], "caution": "Some of these results are doubtful; see the notes after them.", "values": {"sites": {"Rb1": {"Vzz_1e21_V_per_m2": 5.0, "asymmetry": 0.88, "Vzz_axis": "at 82° to its shortest bond (to Te)", "isotope": "87Rb", "quadrupole_coupling_size_MHz": 16.1, "highest_NQR_line_MHz": 9.04}, "Rb2": {"Vzz_1e21_V_per_m2": -5.42, "asymmetry": 0.22, "Vzz_axis": "at 14° to its shortest bond (to Te)", "isotope": "87Rb", "quadrupole_coupling_size_MHz": 17.5, "highest_NQR_line_MHz": 8.82}, "Rb3": {"Vzz_1e21_V_per_m2": 2.2, "asymmetry": 0.96, "Vzz_axis": "at 54° to its shortest bond (to Te)", "isotope": "87Rb", "quadrupole_coupling_size_MHz": 7.09, "highest_NQR_line_MHz": 4.05}, "U": {"Vzz_1e21_V_per_m2": null}, "Te1": {"Vzz_1e21_V_per_m2": 5.9, "asymmetry": 0.75}, "Te2": {"Vzz_1e21_V_per_m2": -9.98, "asymmetry": 0.7}}}, "structure": {"cell": {"a": 8.9, "b": 9.986, "c": 8.038, "beta": 109.46}, "sites": [["Rb", "2e", 0, 0.1096, 0.25], ["Rb", "2e", 0, 0.6064, 0.25], ["Rb", "2f", 0.5, 0.3891, 0.25], ["U", "2f", 0.5, 0.8806, 0.25], ["Te", "4g", 0.2789, 0.3235, 0.5411], ["Te", "4g", 0.3097, 0.1019, 0.002]], "relaxed_in": "r²SCAN+rVV10", "starting_structure": "a calculated one from the Alexandria database"}, "ground_state": {"method": "r²SCAN+rVV10", "program": "dft", "energy_above_hull_meV_per_atom": 31, "magnetic_order": "antiferromagnetic"}, "notes_on_the_results": {"notes": ["In 10²¹ V/m², Vzz comes out as +5.7 (asymmetry 0.04) at U. That isn't given as a value, since the f shell may be partly filled, and this calculation can't be relied on for which of its orbitals are filled.", "Where the asymmetry is near 1, Vzz's sign and axis say little.", "The remaining notes are on the crystal's structure and ground state.", "The ground state's band edges weren't searched for again with spin–orbit coupling, so its gap with that may be too wide."]}, "run_times": {"this_property": ["r²SCAN+rVV10 single point with electric field gradients (32 atoms, 36 k-points, spin-polarised): 2.2 min on 16 vCPUs (Intel Xeon)."]}}